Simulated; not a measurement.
{"formula": "SrYS2", "space_group": "R-3m", "property": "optical response and colour of a metal", "method": {"name": "r²SCAN", "program": "dft", "known_error": "In our tests on 21 metals, its reflectance near 633 nm missed the measured one by 4 percentage points in the median, but by 19 to 28 in copper, TiN and AuAl₂, and in an earlier test by 38 in VN."}, "notes": ["The spectrum is that of independent particles, without local fields or spin–orbit coupling. The free electrons' damping isn't calculated, but taken as 0.1 eV. The transitions between bands are smeared by 0.1 eV, and their lifetimes, which would smooth peaks and dips, are left out.", "A reflectance is a flat surface's at normal incidence, and the colour is that of its mirror reflection in daylight. They and ε are means over polarisations. The film is free-standing and has that mean ε, and the sunlight is AM1.5G. The sphere is far smaller than the wavelength, and a value for a range is a mean over photon energy. The dip is the lowest clear local minimum from 390 to 750 nm, and its place is only rough.", "The lowest plasmon is taken as the first energy at which ε₁ rises through zero with an ε₂ under 2, or under 5 if that zero is sharp. The strongest peak of energy loss can lie far higher."], "structure": {"cell": {"a": 4.032, "c": 20.263}, "sites": [["Sr", "3a", 0, 0, 0], ["Y", "3b", 0, 0, 0.5], ["S", "6c", 0, 0, 0.2432]], "relaxed_in": "r²SCAN", "starting_structure": "a calculated one from the Alexandria database"}, "values": {"unscreened_plasma_energy_of_free_electrons_eV": 4.51, "least_unscreened_plasma_energy_over_polarisations_eV": 3.92, "polarisation_of_plasmon_and_onset": "across c", "lowest_plasmon_eV": 2.17, "interband_onset_eV": null, "width_of_clear_window_above_plasmon_eV": 1.79, "reflectance_percent": {"450 nm": 5, "550 nm": 10, "633 nm": 52, "650 nm": 57}, "permittivity_at_633_nm": {"ε1": -1.2, "ε2": 1.2}, "dip_in_reflectance": {"wavelength_nm": 500, "reflectance_percent": 3}, "interband_ε2": {"0.5 eV": 1.2, "0.75 eV": 1.8, "1 eV": 7.5, "1.25 eV": 3.2, "1.5 eV": 1.7, "2 eV": 0.87, "3 eV": 0.52, "5 eV": 3.4}, "plasmonic_quality_−ε1/ε2_at_633_nm": 1.1, "colour_CIELAB": {"L*": 49, "a*": 43, "b*": 40, "C*": 59}, "sunlight_absorbed_by_an_opaque_piece_percent": 47, "daylight_through_a_10_nm_film_percent": 90, "width_of_hyperbolic_range_eV": 0.0, "absorption_of_a_small_sphere_in_water_um2_per_um3": {"400 to 700 nm": 18, "700 to 1350 nm": 35}, "mean_interband_ε2_from_800_to_2500_nm": 3.6}, "ground_state": {"method": "r²SCAN", "program": "dft", "energy_above_hull_meV_per_atom": 29, "magnetic_order": "none"}, "notes_on_the_results": {"notes": ["The free electrons' plasma energy is 4.51 eV (4.8 across c and 3.9 along c). The plasmon is given for light polarised across c, where the crystal conducts best. With the transitions between bands, the lowest plasmon lies at 2.17 eV, where that polarisation's ε₁ rises through zero and ε₂, with the free electrons' part, is 0.67. By axis, the lowest plasmons are: 2.17 eV across c and 2.19 eV (a zero at 0.80 eV is too damped) along c.", "Up to 8 eV, the mean ε₂ of the transitions between bands has local peaks of 8.8 at 1.0 eV and 7.7 at 6.9 eV. For light polarised across c, the ε₂ of the transitions between bands is already over 1 at 0.3 eV, the lowest energy that is looked at, so no onset is given. But it falls under 1 higher up. Counting only energies below 5 eV, it stays there longest from 1.36 eV, and that stretch ends at 3.97 eV. It stays under 1 from the plasmon up to 3.97 eV, which is a clear window of 1.79 eV.", "At 633 nm, by axis, ε is −1.2 + 0.74i across c and −1.2 + 2.0i along c. Depending on the polarisation, it reflects 59% across c and 37% along c, a contrast of 21 points by the unrounded values.", "Between 0.5 and 5 eV, a small sphere of it in water absorbs with its most prominent peak at 1.71 eV, where its cross-section for each volume is 146 μm² per μm³ and ε is −3.4 + 0.96i for the polarisation that absorbs most. The sphere's plasmon needs ε₁ near −3.5 and a small ε₂.", "From 7.80 eV to 8 eV, the highest that is looked at, ε₁ is negative for one polarisation and positive for another, and that is the widest of several such stretches. But to count as hyperbolic it has to be larger in size than ε₂ in both, and no such range is 0.05 eV wide. Within that stretch it comes nearest at 7.99 eV, where ε is −0.77 + 5.9i across c and 0.87 + 6.5i along c."]}, "run_times": {"this_property": ["r²SCAN single point with independent-particle optics (4 atoms, 784 k-points, 55 bands, k·p interpolation between the k-points): 52 s on 4 vCPUs (AMD EPYC)."]}}